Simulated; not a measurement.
{"formula": "C8H7N3O3S", "space_group": "P-1", "property": "refractive index and optical absorption", "method": {"name": "r²SCAN+rVV10 by independent particles, moved to HSE06's gap, without excitons, local fields, phonons or spin–orbit coupling", "program": "dft", "known_error": "In our tests on three crystals of molecules or rare-gas atoms the refractive index was 6 to 9% too high, partly because their relaxed cells are denser than the measured ones."}, "notes": ["Local fields, which are strong in a molecule or a molecular ion, would lower the index most along its bonds, and can halve the birefringence, though they hardly changed a carbonate's.", "The onsets rest on HSE06's gap, which is too narrow in such crystals, and leave out excitons, which lower a real edge and so take back much of that error, or reverse it. In our two tests, that gap lay 0.3 and 0.4 eV above the measured edge of absorption.", "Coordinates of k are in the reciprocal axes of the conventional cell.", "The remaining notes are on the crystal's structure and ground state.", "In a crystal of molecules, the gap in r²SCAN+rVV10 was typically 35 to 45% narrower than by G₀W₀ in our tests."], "structure": {"cell": {"a": 6.736, "b": 7.119, "c": 10.071, "alpha": 97.93, "beta": 105.94, "gamma": 100.29}, "sites": [["C", "2i", 0.0688, 0.4315, 0.2018], ["C", "2i", 0.1679, 0.5535, 0.347], ["C", "2i", 0.1994, 0.2526, 0.4526], ["C", "2i", 0.2258, 0.4543, 0.4694], ["C", "2i", 0.2522, 0.1663, 0.5693], ["C", "2i", 0.3069, 0.5704, 0.6047], ["C", "2i", 0.3263, 0.285, 0.7023], ["C", "2i", 0.3556, 0.4871, 0.7221], ["H", "2i", -0.0051, 0.5191, 0.131], ["H", "2i", 0.0481, 0.6972, 0.8005], ["H", "2i", 0.1371, 0.1602, 0.3489], ["H", "2i", 0.1913, 0.3806, 0.1641], ["H", "2i", 0.2327, 0.0099, 0.5554], ["H", "2i", 0.3274, 0.7267, 0.6165], ["H", "2i", 0.4131, 0.576, 0.8273], ["O", "2i", 0.2032, 0.7312, 0.3672], ["O", "2i", 0.3171, 0.9718, 0.8126], ["O", "2i", 0.3079, 0.2835, 0.9566], ["N", "2i", 0.1571, 0.9792, 0.1326], ["N", "2i", 0.2577, 0.8755, 0.1114], ["N", "2i", 0.3516, 0.7509, 0.0787], ["S", "2i", 0.3789, 0.1806, 0.8527]], "relaxed_in": "r²SCAN+rVV10", "starting_structure": "a measured one from the Crystallography Open Database"}, "values": {"refractive_index_at_long_wavelengths": 1.79, "electronic_permittivity": 3.19, "refractive_index_at_589_nm": 1.83, "refractive_index_at_589_nm_by_polarisation": {"at 28° from a": 1.64, "at 21° from c": 1.84, "at 20° from b": 2.0}, "birefringence_at_long_wavelengths": 0.322, "birefringence_at_589_nm": 0.362, "abbe_number": 23, "onset_of_direct_absorption_at_1_per_μm_eV": 4.16, "onset_above_band_gap_eV": 0.09, "onset_of_direct_absorption_at_10_per_μm_eV": 4.68, "direct_absorption_at_589_nm_per_μm": 0, "efficiency_of_an_ideal_solar_cell_0.5_μm_thick_by_direct_absorption_percent": 0.0}, "ground_state": {"method": "r²SCAN+rVV10", "program": "dft", "energy_above_hull_meV_per_atom": 363, "magnetic_order": "none"}, "notes_on_the_results": {"notes": ["Every transition is moved up by 1.15 eV, which makes the least direct gap 4.12 eV, as in HSE06. The band gap in HSE06 is 4.07 eV, and without phonons nothing is absorbed between the two.", "The transition across r²SCAN+rVV10's least direct gap, at the zone-boundary point k = (0.5, −0.5, 0), is weak: its Kane energy 2|p|²/m is 0.03 eV, as a mean over polarisations. That is summed over the 2 transitions within about 0.03 eV of the lowest. The first transition at that point whose mean Kane energy is 1 eV or more lies 0.83 eV higher.", "Some polarisation reaches 1 per μm at 4.14 eV, and each has done so by 4.54 eV. But they don't all reach it at once until 4.82 eV.", "Up to 11 eV, the mean ε₂, smoothed by 0.1 eV, has peaks of 3.9 at 4.9 eV, 2.1 at 6.1 eV and 4.4 at 6.6 eV.", "The remaining notes are on the crystal's structure and ground state.", "Its volume ends 8% smaller than in the measured structure from which it began. The calculation leaves out thermal and zero-point expansion."]}, "run_times": {"this_property": ["HSE06 single point with band energies (44 atoms, 24 k-points, bands at 6 k-points): 21 s on 32 vCPUs (AMD EPYC).", "r²SCAN+rVV10 single point with independent-particle optics (44 atoms, 48 k-points, 186 bands, k·p interpolation between the k-points): 53 s on 16 vCPUs (Intel Xeon).", "r²SCAN+rVV10 single point with independent-particle optics (44 atoms, 48 k-points, 1 k-point for the optics, 63 empty bands): 36 s on 16 vCPUs (Intel Xeon).", "Together these used 35 vCPU-minutes."]}}